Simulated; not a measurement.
{"property": "XPS core-level shifts at a defect", "host": "wurtzite AlN", "formula": "AlN", "space_group": "P6_3mc", "defect": "Ga on a site of Al next to a vacancy of N", "symbol": "Ga_Al–v_N(+1)", "charge": 1, "series": ["Core-level shifts of Ga in wurtzite AlN", "Core-level shifts of the host's atoms around a guest on a site of Al next to a vacancy of N in wurtzite AlN"], "method": "Every value is calculated by DFT, and not measured, in the plane-wave PAW program VASP 6.6.1. The cell has 160 sites, on a lattice from r²SCAN in our DFT code, with one mean-value k-point, a cutoff of 410 eV, a finer grid for the density than usual and the PAW files Al_GW, Ga_d_GW and N. The start is the lowest state of this charge in an earlier search of many sites, shapes and spins, in r²SCAN and HSE06. Its relaxation is in the meta-GGA r²SCAN, as a closed shell. That state's bonds, charges and core levels are used to choose at most three atoms, within 5.5 Å of the defect. On that structure, r²SCAN, the screened hybrid HSE06 and the GGA PBEsol give each one's binding energy as the difference of two total energies (ΔSCF), without and with a whole core hole. Its electron leaves the cell, the valence electrons relax, and the atoms and the other core electrons are held. The hole has no spin, and there is no spin–orbit coupling. Such an energy holds a constant of the PAW file, so only its shift is given, from a reference in the same supercell. Our own code aligns each cell with the perfect one by its far atoms' core levels, and takes out the potential of a charged defect's images, as Kumagai and Oba's point charges (Phys. Rev. B 89, 195205) in the crystal's calculated static permittivity. Bader charges are from critic2, with the smooth valence density summed in the whole density's basins, so they can differ from all-electron ones. The warm-ups start from neutral atoms' density, which in a charged cell draws a harmless warning from VASP's mixer (BRMIX).", "definitions": "A positive shift is to a higher binding energy. It's that between two peaks of one sample, with one Fermi level, in the limit of few defects. A defect that moves the Fermi level also moves all the peaks together, which isn't counted. A charged defect's own potential is counted, with no screening by free carriers or by a nearby defect of the other sign. The initial-state part is from the Kohn–Sham core level in the ground state, and the screening part is the rest, which is negative where the electrons screen the hole better than at the reference. The final state is the one that an SCF with a closed shell reached, and there are no satellites, widths or intensities. Few atoms lie beside a dilute defect, so a shift doesn't show that its peak could be seen. A small v is a vacancy.", "lab_check": "This method missed its lab check, whose mark was a mean miss of 25%. On 36 shifts of a host's atom with one or two known bonds changed, r²SCAN's mean miss was 0.63 eV, or 56% of the measured shifts' mean size (59% in HSE06 and 52% in PBEsol). Of the 34 that were measured at 0.3 eV or more, it gave 33 the right sign and 1 almost no shift, but it gave the smaller shift of Si–H in silicon the wrong sign. All are lines of O, C, Si, Ge or As, so no metal's line was checked, and none was measured at a lone defect in a bulk crystal. They are of the same bond at a surface, at an interface or in a film, where its strain, screening and charge differ. Our shift was too large in 13 of the 14 where our defect was charged (mostly O–H), and too small in 15 of the 22 where it was neutral. On 6 shifts between two forms of a guest, mostly in heavily doped or implanted samples, r²SCAN's mean miss was 2.55 eV (89%), with every sign right. Most of that miss is from two shifts in SiO₂ between forms of opposite charge, which it made about 2.5 times too large.", "known_error": "In our tests in r²SCAN, a cell about twice as large moved 35 shifts at 16 charged defects by a mean 0.02 eV (1.5% of their mean size) and at most 0.08, and 12 shifts at 6 neutral ones by a mean 0.04 eV (6%) and at most 0.15, at a deep defect in silicon. A cutoff of 600 eV with harder PAW files for the light elements moved 20 shifts by a mean 0.01 eV (0.7%). Like atoms' core levels in the perfect cells differ by up to 0.04 eV, and mostly by under 0.01, so a shift of under 0.1 eV means little. Searching 61 defects again, with three times the random moves, found a lower state at 7 of their 183 stable charges (4%).", "notes": ["Any electrons in the empty site are counted in its neighbours' Bader charges, and can be shared out unevenly among like atoms, so only their sum is reliable.", "In our tests on a few gas molecules, the frozen core of this PAW file for Al put two Al 2p shifts a mean 0.15 eV (12%) off all-electron ΔSCF's in PySCF."], "lines": [{"line": "Ga 2p", "atom": "Ga1", "which": "the defect's own Ga", "neighbours_in_r²SCAN": "3 N at 1.96 to 1.97 Å", "Bader_charge_in_r²SCAN_e": 0.74, "against": "the line of Ga_Al(0) in the same crystal", "shift_eV": {"r²SCAN": 0.51, "HSE06": 0.56, "PBEsol": 0.5}, "agreement_between_methods": "The three methods agree on the sign. They span 0.06 eV, or 11% of their mean size.", "parts_in_r²SCAN_eV": {"initial_state": 0.87, "screening": -0.36}, "alignment_and_images_included_in_r²SCAN_eV": 0.37, "reference_sites_in_r²SCAN": [{"neighbours": "4 N at 1.94 to 1.95 Å", "Bader_charge_e": 1.6}]}, {"line": "N 1s", "atom": "N3", "which": "the N whose bonds the defect changes most, or one of several such, which is on or near a site of its own, 2.0 Å from the nearest part of the defect", "neighbours_in_r²SCAN": "3 Al at 1.88 to 1.90 Å and 1 Ga at 1.96 Å", "Bader_charge_in_r²SCAN_e": -2.19, "against": "the line of N in the perfect crystal", "shift_eV": {"r²SCAN": 0.43, "HSE06": 0.46, "PBEsol": 0.45}, "agreement_between_methods": "The three methods agree on the sign. They span 0.03 eV, or 7% of their mean size.", "parts_in_r²SCAN_eV": {"initial_state": 0.71, "screening": -0.28}, "alignment_and_images_included_in_r²SCAN_eV": 0.36, "reference_sites_in_r²SCAN": [{"neighbours": "4 Al at 1.89 to 1.90 Å", "Bader_charge_e": -2.41}]}, {"line": "Al 2p", "atom": "Al4", "which": "the Al whose bonds the defect changes most, or one of several such, which is on or near a site of its own, 2.0 Å from the nearest part of the defect", "neighbours_in_r²SCAN": "3 N at 1.86 to 1.87 Å", "Bader_charge_in_r²SCAN_e": 2.15, "against": "the line of Al in the perfect crystal", "shift_eV": {"r²SCAN": 0.79, "HSE06": 0.86, "PBEsol": 0.79}, "agreement_between_methods": "The three methods agree on the sign. They span 0.07 eV, or 9% of their mean size.", "parts_in_r²SCAN_eV": {"initial_state": 1.16, "screening": -0.37}, "alignment_and_images_included_in_r²SCAN_eV": 0.36, "reference_sites_in_r²SCAN": [{"neighbours": "4 N at 1.89 to 1.90 Å", "Bader_charge_e": 2.41}]}], "structure_in_r²SCAN": {"shape": "One Ga lies on a 4-fold site of Al, with 3 N at 1.96 to 1.97 Å. A 4-fold site of N is empty, 1.79 Å from the Ga.", "largest_force_eV_per_Å": 0.03, "triplet_above_the_closed_shell_at_this_structure_and_k_point_eV": 3.21, "nearest_and_most_shifted_atoms": {"columns": "atom, x, y and z (Å from the defect's middle), Bader charge (e), and initial-state shift (eV; Al 2p, Ga 2p and N 1s) from its own site in the perfect crystal, or for one of the defect's own atoms from its reference", "rows": ["Ga1 -0.735 0.424 0.281 +0.74 +0.87", "N2 -0.800 2.289 -0.305 -2.19 +0.69", "N3 -2.383 -0.451 -0.305 -2.19 +0.71", "Al4 0.722 -2.289 0.335 +2.15 +1.16", "N5 -0.802 0.463 2.246 -2.19 +0.69", "Al6 2.347 0.521 0.336 +2.15 +1.16", "Al7 0.721 -0.416 -2.340 +2.23 +1.16", "N8 0.736 -2.210 2.201 -2.41 +0.66", "N9 2.283 0.469 2.202 -2.41 +0.66", "Al10 0.741 -0.426 2.823 +2.41 +0.40", "N11 2.285 0.476 -2.762 -2.42 +0.73", "N12 0.730 -2.217 -2.762 -2.42 +0.73", "N13 -0.832 0.481 -2.780 -2.41 +0.66", "N14 2.279 -3.097 -0.286 -2.41 +0.66", "N15 3.826 -0.424 -0.286 -2.41 +0.67", "Al16 -2.387 -0.431 -2.196 +2.42 +0.37"]}, "references": {"Ga_Al(0)": "One Ga lies on a 4-fold site of Al, with 4 N at 1.94 to 1.95 Å."}, "primitive_cell_Å": ["3.1071 0.0000 0.0000", "-1.5536 2.6908 0.0000", "0.0000 0.0000 4.9789"], "supercell_matrix": [[-4, 0, 0], [1, -2, 2], [2, 5, 0]], "nearest_image_Å": 12.4}, "run_times": ["r²SCAN relaxation in VASP, with core levels and a triplet's single point, 2 runs (159 to 160 atoms): 550 to 936 s each on 16 vCPUs (AMD EPYC, Intel Xeon).", "r²SCAN relaxation of the perfect cell in VASP, with core levels (160 atoms): 212 s on 16 vCPUs (AMD EPYC).", "r²SCAN single point in VASP, and its Bader charges in critic2, 3 runs (159 to 160 atoms): 348 to 478 s each on 16 vCPUs (AMD EPYC).", "r²SCAN single points without a core hole and with each, in VASP, from a semilocal warm-up, 4 runs (159 to 160 atoms): 349 to 1,034 s each on 16 vCPUs (AMD EPYC, Intel Xeon).", "HSE06 single point without a core hole, in VASP, from a semilocal warm-up, 3 runs (159 to 160 atoms): 625 to 717 s each on 16 vCPUs (AMD EPYC, Intel Xeon).", "HSE06 single point with a core hole, in VASP, from a semilocal warm-up, 6 runs (159 to 160 atoms): 332 to 644 s each on 16 vCPUs (AMD EPYC, Intel Xeon).", "PBEsol single points without a core hole and with each, in VASP, from a semilocal warm-up, 4 runs (159 to 160 atoms): 110 to 378 s each on 16 vCPUs (AMD EPYC).", "PBEsol single point without a core hole, in VASP, from a semilocal warm-up (160 atoms): 184 s on 16 vCPUs (AMD EPYC)."]}